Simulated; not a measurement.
{"formula": "Ba8NSe3S3", "space_group": "R-3m", "property": "relaxed structure and formation energy", "method": {"name": "r²SCAN+rVV10", "program": "dft"}, "notes": ["A learned potential took the relaxation's first steps, and DFT finished it. No distortion of lower symmetry was looked for, except any that an order of spins or orbitals brings, so the crystal may be unstable against one.", "The hull is built from a list of measured and predicted phases of these elements, in the same method. Most of those were relaxed by a learned potential and then loosely by DFT, which in a few left the potential's cell as it was.", "A label such as Ba1 counts that element's sites, in the structure's order.", "Our list of phases has no other structure of this formula, so none was compared.", "r²SCAN+rVV10 can give a metal moments that are too large, or that the real one lacks, and can choose the wrong order."], "caution": "Some of these results are doubtful; see the notes after them.", "structure": {"cell": {"a": 9.058, "c": 22.433}, "sites": [["Ba", "6c", 0, 0, 0.2528], ["Ba", "18h", 0.1517, 0.8483, 0.0732], ["N", "3a", 0, 0, 0], ["Se", "9d", 0.5, 0, 0.5], ["S", "9e", 0.5, 0, 0]], "relaxed_in": "r²SCAN+rVV10", "before_relaxation": {"source": "a calculated one from the Alexandria database", "space_group": "R-3m", "cell": {"a": 9.152, "c": 22.701}, "sites": [["Ba", "6c", 0, 0, 0.2529], ["Ba", "18h", 0.1515, 0.8485, 0.073], ["N", "3a", 0, 0, 0], ["Se", "9d", 0.5, 0, 0.5], ["S", "9e", 0.5, 0, 0]]}}, "values": {"formation_energy_eV_per_atom": -2.015, "energy_above_hull_meV_per_atom": 49, "cohesive_energy_eV_per_atom": 4.68, "band_gap_eV": 0.0, "states_at_fermi_level_per_eV_per_atom": 0.14, "unenhanced_sommerfeld_coefficient_mJ_per_K2_per_mol_of_atoms": 0.33, "density_g_per_cm3": 4.52, "volume_Å3_per_atom": 35.42, "magnetic_order": "ferromagnetic", "kind_of_order_is_decided_in_this_method": false, "net_moment_μB_per_formula_unit": 0.98, "dimensions_of_bonding": 3, "is_polar": false, "nearest_neighbours_Å": {"Ba–N": 2.89, "Ba–S": 3.18, "Ba–Se": 3.25}, "neighbours": {"Ba1": "3 S at 3.18 Å and 3 Se at 3.25 Å [BaS₃Se₃ octahedron]", "Ba2": "1 N at 2.89 Å, 2 S at 3.19 Å and 2 Se at 3.27 Å [BaNS₂Se₂ square pyramid]", "N": "6 Ba at 2.89 Å", "Se": "6 Ba (2 at 3.25 and 4 at 3.27 Å)", "S": "6 Ba (2 at 3.18 and 4 at 3.19 Å)"}, "lowest_mixture_of_other_formulas": [{"formula": "BaS", "space_group": "Fm-3m", "share_of_atoms": 0.4, "formation_energy_eV_per_atom": -2.448, "structure_is_from": "the Materials Project"}, {"formula": "BaSe", "space_group": "Fm-3m", "share_of_atoms": 0.4, "formation_energy_eV_per_atom": -2.395, "structure_is_from": "the Materials Project"}, {"formula": "Ba2N", "space_group": "R-3m", "share_of_atoms": 0.2, "formation_energy_eV_per_atom": -0.637, "structure_is_from": "the Materials Project"}], "energy_above_that_mixture_meV_per_atom": 49}, "notes_on_the_results": {"notes": ["The states at the Fermi level are averaged over about 0.1 eV. Its bands overlap so little that this average may be what gives it most of them, so they and the Sommerfeld coefficient are only rough.", "Through its 3 Se and 3 S, Ba1 shares edges with 12 Ba, and corners with 6 Ba (Ba–S/Se–Ba 180°). Through its 1 N, 2 Se and 2 S, Ba2 shares edges with 8 Ba, and corners with 9 Ba (Ba–S/Se/N–Ba 101 to 180°).", "The formation energy is relative to bcc Ba, N₂ molecules, trigonal Se and orthorhombic S₈.", "The magnetic order is undecided, since a rougher run with opposed spins, which are slight within the atomic spheres, ended near or below parallel spins and wasn't followed up.", "Any gap is under 0.05 eV, as the valence and conduction bands touch or nearly do.", "Its bands, in r²SCAN+rVV10, touch or overlap only slightly, and that functional can close a real gap."], "on_the_method": {"known_error": "On compounds with a large volume per atom in our tests, it missed measured formation enthalpies by 0.06 eV per atom and volumes by 1.7% on average. Its competing phases and elements may have used any of our builds. Put on one zero, their energies agreed within 0.13 meV per atom in nine of ten, but about one magnetic run in fifty ended in another state."}}, "run_times": {"relaxation_and_ground_state": ["The learned potential PET-MAD, first guess at the structure, which DFT may not use (15 atoms): 12 s on 4 vCPUs (AMD EPYC).", "r²SCAN+rVV10 single point (15 atoms, 16 k-points, spin-polarised): 15 s on 4 vCPUs (AMD EPYC).", "r²SCAN+rVV10 single point, 8 runs (light settings): from 6 s (15 atoms, 108 k-points) to 33 s (30 atoms, 54 k-points, spin-polarised) on 16 vCPUs (AMD EPYC), summing to 2.0 min.", "r²SCAN+rVV10 relaxation, 4 runs (15 atoms): from 15 s (4×4×4 k-mesh, 5 steps) to 27 s (6×6×6 k-mesh, spin-polarised, 2 steps) on 16 vCPUs (AMD EPYC), summing to 77 s.", "r²SCAN+rVV10 single point with band energies, 3 runs (15 atoms, 6×6×6 k-mesh, spin-polarised): from 18 s (bands at 1 k-point) to 44 s (bands at 60 k-points) on 16 vCPUs (AMD EPYC), summing to 95 s.", "Together these used 80 vCPU-minutes."]}}